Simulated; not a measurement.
{"formula": "Ni7SiAs2P2", "space_group": "I4/mmm", "property": "plasma frequency and Fermi velocity", "method": {"name": "r²SCAN", "program": "The DFT code and BoltzTraP2 26.3.1", "known_error": "In our tests on 28 metals, its plasma frequencies missed the measured ones by 13% in the median and were mostly too high, most of all in the magnets Fe and FeSn, at 1.7 and 2.6 times the measured."}, "notes": ["BoltzTraP2 interpolated the bands from 2436 irreducible k-points. The sums over the Fermi surface are at 300 K, without spin–orbit coupling. The plasma frequency is Drude's, unscreened. All electrons are taken to have one mean free path λ, which isn't calculated. Correlations that make electrons heavier are left out."], "structure": {"cell": {"a": 3.442, "c": 26.825}, "sites": [["Ni", "2a", 0, 0, 0], ["Ni", "4e", 0, 0, 0.1976], ["Ni", "8g", 0, 0.5, 0.0659], ["Si", "2b", 0, 0, 0.5], ["As", "4e", 0, 0, 0.2863], ["P", "4e", 0, 0, 0.1162]], "relaxed_in": "r²SCAN", "starting_structure": "a calculated one from the Alexandria database"}, "values": {"plasma_frequency_eV": 4.25, "rms_fermi_velocity_1e5_m_per_s": 5.08, "resistivity_times_mean_free_path_1e-16_ohm_m2": 15.2, "lowest_plasma_frequency_eV": 1.12, "highest_plasma_frequency_eV": 5.15, "resistivity_times_mean_free_path_along_best_axis_1e-16_ohm_m2": 10.5, "resistivity_times_mean_free_path_along_worst_axis_1e-16_ohm_m2": 156}, "ground_state": {"method": "r²SCAN", "program": "dft", "energy_above_hull_meV_per_atom": 91, "magnetic_order": "none"}, "notes_on_the_results": {"notes": ["The plasma frequency is 5.15 eV in the ab plane and 1.12 along c, with a root mean square of 4.25. On their own k-mesh, these sums have 0.36 states per eV and atom at the Fermi level.", "The resistivity times λ is 10.5 × 10⁻¹⁶ Ω m² in the ab plane and 156 along c, with a harmonic mean of 15.2."]}, "run_times": {"this_property": ["r²SCAN single point with band energies (12 atoms, 256 k-points, bands at 63 k-points): 23 s on 4 vCPUs (Intel Xeon).", "r²SCAN single point with band energies, 10 runs (12 atoms, 256 k-points): from 9 s (bands at 132 k-points) to 45 s (bands at 828 k-points) on 16 vCPUs, summing to 3.0 min.", "BoltzTraP2, band interpolation and Boltzmann transport, 5 runs (12 atoms, 13 bands): from 5 s (63 irreducible k-points) to 52 s (2,436 irreducible k-points) on 4 vCPUs, summing to 78 s.", "Together these used 55 vCPU-minutes."]}}